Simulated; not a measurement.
{"formula": "Na3EuF7", "space_group": "Cm", "property": "Mössbauer parameters", "of": {"nucleus": "151Eu"}, "method": {"name": "r²SCAN", "program": "dft", "known_error": "In our tests its isomer shifts missed 26 measured ones by 1.3 mm/s on average, of a range of 14."}, "notes": ["The parameters are for atoms at rest. Velocities are for the γ ray of 21.54 keV. The coupling is eQVzz, for the ground level's tabulated quadrupole moment Q of +903 mb (Stone, IAEA, INDC(NDS)-0833, 2021).", "The isomer shift is against EuF₃, from the density at the nucleus by a straight line that is fitted to the measured shifts of 26 sites. It spreads the shifts of Eu(II) about half as widely again as they are measured. For Eu(III) it has held only in oxides and a fluoride. Beside Cl and Br, r²SCAN left that ion partly divalent, and its shift 4 mm/s too low. We haven't compared this nucleus's calculated couplings with measured ones.", "Spin–orbit coupling is left out, which can move the gradients at and beside Eu. In our tests it moved some heavy elements' by next to nothing, and Bi's in Bi₂Se₃ by over half.", "The gradients are those of the magnetic state, whose order, uneven filling of the orbitals or slight distortion can give a site a gradient or an asymmetry that the structure's symmetry forbids.", "The remaining notes are on the crystal's structure and ground state.", "r²SCAN puts Eu's filled 4f levels too high, which narrows the gap of a compound of divalent Eu or closes it, and its volume can be 5% too small. It also binds trivalent Eu too weakly, by about 0.6 eV for each Eu atom beyond its usual error, in our test against measurement.", "Beside the open 4f shell of trivalent Ce, Eu or Yb, the gap in r²SCAN usually opens at the 4f levels, and was 4 to 8 times too narrow in our tests on five oxides.", "r²SCAN can choose the wrong magnetic order, or give one to a crystal that really has none."], "caution": "The crystal's structure or ground state is in some doubt; see the notes after the results.", "values": {"sites": {"Eu": {"isomer_shift_mm_per_s": 9.7, "quadrupole_coupling_mm_per_s": null}}}, "structure": {"cell": {"a": 7.928, "b": 7.501, "c": 6.59, "beta": 126.41}, "sites": [["Na", "2a", 0, 0, 0], ["Na", "4b", -0.0012, 0.2703, 0.5399], ["Eu", "2a", 0.4558, 0, 0.002], ["F", "2a", 0.1017, 0, 0.7411], ["F", "2a", 0.3577, 0, 0.2623], ["F", "2a", 0.6676, 0, 0.89], ["F", "4b", 0.1235, 0.2831, 0.2622], ["F", "4b", 0.3556, 0.2331, 0.761]], "relaxed_in": "r²SCAN", "starting_structure": "a calculated one from the Alexandria database"}, "ground_state": {"method": "r²SCAN", "program": "dft", "energy_above_hull_meV_per_atom": 34, "magnetic_order": "ferromagnetic"}, "notes_on_the_results": {"notes": ["At Eu the calculation gives a quadrupole coupling eQVzz of −12.20 mm/s, from Vzz = −9.70 at 58° to its shortest bond (to F) and η = 0.25, with Vzz in 10²¹ V/m².", "No quadrupole coupling is given as a value, since the f shell isn't half full, and this calculation can't be relied on for which of its orbitals are filled.", "No hyperfine field is given, since in our tests at Eu and Gd its contact part was 3 to 8 times the whole measured field.", "The remaining notes are on the crystal's structure and ground state.", "Its Eu has a moment of about 6 μB, which marks it as trivalent, or nearly so. The real trivalent ion has no moment in its ground state, since its orbital moment, which is left out here, cancels its spin. r²SCAN also puts its one empty majority-spin 4f level at or just above the Fermi level, which closes any real gap or makes it far too narrow."]}, "run_times": {"this_property": ["r²SCAN single point with electric field gradients (11 atoms, 384 k-points, spin-polarised): 22 s on 16 vCPUs (AMD EPYC)."]}}